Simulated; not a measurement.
{"formula": "Sc2PTe", "space_group": "R-3m", "property": "Bader charges", "method": {"name": "r²SCAN, with Bader's analysis of the density", "program": "our DFT code", "known_error": "In our tests on over 100 crystals, our DFT code's and VASP's mean charges of an element differed by 0.01 e in the median, and by about 0.3 e at most, in perchlorates, where our DFT code's match a calculation with all the electrons."}, "notes": ["A Bader charge is not an oxidation state: in a salt it's usually smaller, and in an alloy it also counts how the atoms share the space.", "Our own script averages the atoms' charges, and gives any maximum of the density on a bond between two like atoms of a non-metal or metalloid to those atoms.", "Electrons between the atoms, as in an electride, count as an atom's unless the density has a maximum there.", "The values leave out spin–orbit coupling."], "caution": "The crystal's structure or ground state is in some doubt; see the notes after the results.", "structure": {"cell": {"a": 3.902, "c": 19.936}, "sites": [["Sc", "6c", 0, 0, 0.2646], ["P", "3a", 0, 0, 0], ["Te", "3b", 0, 0, 0.5]], "relaxed_in": "r²SCAN", "starting_structure": "a calculated one from the Alexandria database"}, "values": {"mean_charges_e": {"Sc": 1.63, "P": -1.97, "Te": -1.29}, "mean_basin_volumes_Å3": {"Sc": 11.4, "P": 28.9, "Te": 35.9}}, "ground_state": {"method": "r²SCAN", "program": "our DFT code", "energy_above_hull_meV_per_atom": 36, "magnetic_order": "none"}, "notes_on_the_results": {"notes": ["The remaining notes are on the crystal's structure and ground state.", "The crystal lies 36 meV per atom above another structure of this formula, one built by analogy with a form of Sc₂CTe, in space group P6_3/mmc."]}, "run_times": {"this_property": ["Our DFT code, r²SCAN single point with Bader charges (4 atoms, 2,916 k-points): 18 s on 4 vCPUs (AMD EPYC)."]}}